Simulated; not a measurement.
{"formula": "UCoGa5", "space_group": "P4/mmm", "property": "optical response and colour of a metal", "method": {"name": "r²SCAN", "program": "dft", "known_error": "In our tests on 21 metals, its reflectance near 633 nm missed the measured one by 4 percentage points in the median, but by 19 to 28 in copper, TiN and AuAl₂, and in an earlier test by 38 in VN."}, "notes": ["The spectrum is that of independent particles, without local fields or spin–orbit coupling. The free electrons' damping isn't calculated, but taken as 0.1 eV. The transitions between bands are smeared by 0.1 eV, and their lifetimes, which would smooth peaks and dips, are left out.", "A reflectance is a flat surface's at normal incidence, and the colour is that of its mirror reflection in daylight. They and ε are means over polarisations. The film is free-standing and has that mean ε, and the sunlight is AM1.5G. The sphere is far smaller than the wavelength, and a value for a range is a mean over photon energy.", "These are the figures of the magnetic order that is given, and can change much with that order. The plasma energy and colour can be far off if the moments are false. Correlation, which makes the electrons of a narrow f band heavier, is left out, so the real plasma energies are probably lower. r²SCAN misplaces the f levels of uranium, so the transitions from or to them are unreliable.", "The lowest plasmon is taken as the first energy at which ε₁ rises through zero with an ε₂ under 2, or under 5 if that zero is sharp. The strongest peak of energy loss can lie far higher. Over 8 eV ε₁ often grazes zero, so the plasmon can be many eV wide, and another zero could have counted. Its energy hasn't been tested against measurement.", "The remaining notes are on the crystal's structure and ground state.", "A partly filled 5f shell has several states in r²SCAN, and a calculation can end in one that is up to 0.1 eV per atom above the lowest, with another gap and another ranking of the magnetic orders. In our tests, r²SCAN's volumes for metals with moments on uranium ran from 4% too small to 7% too large.", "DFT can miss strong correlation in the 5f bands of uranium, so the real states at the Fermi level may be quite different.", "r²SCAN can give a metal moments that are too large, or that the real one lacks, and can choose the wrong order."], "caution": "The crystal's structure or ground state is in some doubt; see the notes after the results.", "structure": {"cell": {"a": 4.211, "c": 6.772}, "sites": [["U", "1a", 0, 0, 0], ["Co", "1b", 0, 0, 0.5], ["Ga", "1c", 0.5, 0.5, 0], ["Ga", "4i", 0, 0.5, 0.3108]], "relaxed_in": "r²SCAN", "starting_structure": "a measured one from the Crystallography Open Database"}, "values": {"unscreened_plasma_energy_of_free_electrons_eV": 3.14, "least_unscreened_plasma_energy_over_polarisations_eV": 2.85, "polarisation_of_plasmon_and_onset": "across c", "lowest_plasmon_eV": 15.04, "interband_onset_eV": null, "reflectance_percent": {"450 nm": 57, "550 nm": 55, "633 nm": 55, "650 nm": 56}, "permittivity_at_633_nm": {"ε1": 5.2, "ε2": 27}, "interband_ε2": {"0.5 eV": 32, "0.75 eV": 31, "1 eV": 27, "1.25 eV": 26, "1.5 eV": 27, "2 eV": 26, "3 eV": 17, "5 eV": 11}, "colour_CIELAB": {"L*": 79, "a*": 1, "b*": -2, "C*": 2}, "sunlight_absorbed_by_an_opaque_piece_percent": 44, "daylight_through_a_10_nm_film_percent": 17, "width_of_hyperbolic_range_eV": 0.0, "absorption_of_a_small_sphere_in_water_um2_per_um3": {"400 to 700 nm": 11, "700 to 1350 nm": 3.9}, "mean_interband_ε2_from_800_to_2500_nm": 28}, "ground_state": {"method": "r²SCAN", "program": "dft", "energy_above_hull_meV_per_atom": 0, "magnetic_order": "antiferromagnetic"}, "notes_on_the_results": {"notes": ["The free electrons' plasma energy is 3.14 eV (3.3 across c and 2.8 along c). The plasmon is given for light polarised across c, where the crystal conducts best. That polarisation's ε₁ first rises through zero at 0.65 eV, but with an ε₂ of 37 that is too damped to count as a plasmon. The lowest zero that is sharp, or has little loss, is the plasmon at 15.04 eV.", "For light polarised across c, the ε₂ of the transitions between bands is already over 1 at 0.3 eV, the lowest energy that is looked at, so no onset is given. A clear window, in which it stays under 1 just above the plasmon, is looked for only where the plasmon lies under 5 eV.", "At 633 nm, depending on the polarisation, it reflects 54% across c and 59% along c, a contrast of 5 points.", "The absorption of a small sphere of it in water has no strong, clear peak between 0.5 and 5 eV, but rises to 49 μm² per μm³ by 5 eV. The sphere's plasmon needs ε₁ near −3.5 and a small ε₂.", "From 0.49 eV to 0.65 eV, ε₁ is negative for one polarisation and positive for another, and that is the widest of several such stretches. But to count as hyperbolic it has to be larger in size than ε₂ in both, and no such range is 0.05 eV wide. Within that stretch it comes nearest at 0.55 eV, where ε is −13 + 41i across c and 8.5 + 26i along c.", "The remaining notes are on the crystal's structure and ground state.", "The ground state's moments on uranium are the spins alone, without the orbital moments that spin–orbit coupling brings. The real moments on uranium, and their order, may be quite different, and in many such metals they vanish."]}, "run_times": {"this_property": ["r²SCAN single point with independent-particle optics (14 atoms, 360 k-points, 105 empty bands, spin-polarised): 53 min on 16 vCPUs (AMD EPYC)."]}}